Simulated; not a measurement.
{"property": "core-level binding energies and their shifts (XPS)", "surface": "bare NiSi(010), in the setting Pnma, whose b is the shortest axis", "series": ["Core levels after adsorption of the compounds MCp2 on bare NiSi(010), in the setting Pnma, whose b is the shortest axis, changing the central atom M", "Core levels after adsorption of MgCp2 on bare silicides and aluminides, changing the compound"], "slab": "The slab was cut from the bulk crystal, with 5 atomic layers. The lowest 2 are held at the bulk's places. Here its cell has 40 Ni, 40 Si, Mg, 10 C and 10 H in all, on 1.13 nm², which makes 0.89 of the added species per nm². This five-layer slab takes a (1×2) distortion of up to 0.5 Å, which is calculated and not a measured one, and an adsorbate can change it. The clean face is metastable, as a rearranged form of a slab of 80 atoms lies about 0.1 eV lower in r²SCAN+rVV10.", "definition": "A binding energy is the energy that takes one electron out of that atom's core shell, with the other electrons relaxed and the nuclei held, as in the main line of an X-ray photoelectron spectrum (XPS). It counts from the Fermi level. For a shift from a gas, the clean face's work function is added. A shift is this line less the other, so that a positive one is a higher binding energy. Its initial-state part is the change in the depth of the shell's Kohn–Sham level without a hole, and its final-state part is the rest, which is negative where the hole is better screened. Satellites, multiplets and vibrations are left out.", "method": "Plane-wave PAW DFT in VASP 6.6.1, in r²SCAN, RPBE and PBEsol, all on that one structure, with a cutoff of 450 eV, real-space projectors, Gaussian smearing of 0.15 eV, a shifted 3×3 mesh, and the Coulomb kernel cut off across the vacuum. The PAW files are Ni, Si_GW, Mg_GW, C and H. Each energy is the difference of two self-consistent total energies, with and without the hole (ΔSCF). The hole is spherical and has no spin, and the rest of the core is frozen. The runs have no spin. The electron goes to the Fermi level. Our own classical correction, for a charge and its mirror image with the calculated dipole, takes out the repulsion of the hole's periodic images. Charges are Bader's, from critic2, and count the hole's own. They're only a rough guide to a shift, since a hole makes its atom's basin swell, and the border between two atoms of one element moves easily. So a species' gain of Bader electrons overstates what the hole draws from the slab, most of all where its atom is bonded to the surface. A bond here is a distance within about 0.4 Å of the sum of two covalent radii.", "scale": "The calculation gives only differences, so each functional is made to match one measured line of each element, which no shift depends on: Mg 2p3/2 at 49.5 eV from the Fermi level in magnesium (as given by the X-Ray Data Booklet); C 1s at 290.84 eV in CH4 gas (as given by Wang and Chong, 2025); Ni 2p3/2 at 852.8 eV from the Fermi level in NiAl (as given by Hsu et al., 1988); Si 2p3/2 at 107.1 eV in SiH4 gas (our estimate from the 107.3 eV that Ozaki et al., 2016 give for Si 2p, which we take for the doublet's centre).", "known_errors": "Our lab check was on faces of metals, clean and with atoms or small molecules. r²SCAN missed 19 measured shifts of the substrate's own top atoms by 0.07 eV on average, or 20% of their mean size (RPBE by 0.06 eV and PBEsol by 0.06 eV), and by 0.1 at most, and had the right sign in 15 of the 15 of 0.2 eV or more. It missed 34 binding energies by 0.20 eV on average, or 0.05% (RPBE by 0.26 eV and PBEsol by 0.27 eV), and by 0.7 at most. In a change of those from one species or surface to another it missed by 0.29 eV, or 23% of the changes' mean size. That met our own marks. It had no case like this one, with such a species on this sort of substrate, so these values' errors may be larger. The scale of Mg and Ni is set in a metallic crystal, and carries over to other materials less well. On such scales r²SCAN's binding energies of gases were off from measurements by -0.1 to +0.1 eV for Sn, -1.2 to -0.3 eV for Ti, -1.1 to -0.3 eV for Cr, +0.3 to +0.4 eV for Fe and +0.2 to +0.9 eV for Co (at most 0.3%), and no other element was tested. A distance between such a line and another element's has that error too, and shifts between like compounds should be surer. On the molecules by which we chose the PAW files, r²SCAN's shifts differed on average from those of all-electron PySCF, whose whole core relaxes, by 0.29 eV for Mg (12%; 4 molecules; 0.07 eV in the final-state part alone), 0.05 eV for C (1%; 10 molecules; 0.03 eV in the final-state part alone), 0.08 eV for Ni (8%; 3 molecules; 0.23 eV in the final-state part alone) and 0.18 eV for Si (7%; 6 molecules; 0.11 eV in the final-state part alone). In tests on Al, Cu or Ru, a line moved by 0.02 eV on average and 0.07 at most with the holes twice as far apart, at the same coverage (6 holes, in PBEsol); by 0.01 eV on average and 0.02 at most with a finer k-mesh (6 holes, in PBEsol); by 0.04 eV on average and 0.14 at most with a cutoff of 600 eV and exact projectors (6 holes, in r²SCAN). At the top of a tall species the holes' distance moved one by 0.11 eV. No thicker slab of a metal was tested. No shift of a surface species from a free molecule was checked against measurements, and such a one also has the error of the face's vacuum level. The lines are for this coverage, and include the field of the species in the other cells. In three PBEsol tests outside metals, a quarter of the coverage moved a line by 0.14 to 0.37 eV, or 14 to 27% of the species' change to the vacuum level. A line also depends on its structure: bonds 0.02 Å shorter moved one molecule's Hf 4f by 0.22 eV.", "doubts_on_the_structure": ["It counts as whole, but has 3 Mg–C bonds stretched by over 18%, and so has gone part of the way to a reaction."], "not_calculated": "The lines of 1 further sort of atom in or beside the species.", "substrate": {"about": "Its own lines are of a hole in a supercell of 96 atoms of the bulk crystal, at the slab's calculated lattice. The scales' crystals have lattices of their own, so even a pure metal's line can differ a little from the one that sets its scale.", "binding_energy_eV": {"Ni 2p3/2": {"r²SCAN": 853.74, "RPBE": 853.68, "PBEsol": 853.66}, "Si 2p3/2": {"r²SCAN": 99.57, "RPBE": 99.68, "PBEsol": 99.77}}, "clean_face's_work_function_eV": {"r²SCAN": 4.72, "RPBE": 4.54, "PBEsol": 4.73}, "work_function_with_the_species_in_r²SCAN_eV": 4.18}, "lines": [{"line": "Mg 2p3/2", "atom": "Mg1", "which_is": "Mg in MgCp2, bonded to 5 C, and to 2 Ni and Si of the surface", "atoms_like_it_with_itself": 1, "bond_lengths_ang": {"C": [2.35, 2.36, 2.37, 2.38, 2.39], "surface Ni": [2.65, 2.85], "surface Si": [2.88]}, "height_over_the_clean_face's_outermost_heavy_atom_ang": 2.3, "binding_energy_eV": {"r²SCAN": 50.5, "RPBE": 50.43, "PBEsol": 50.31}, "shifts": [{"from": "free MgCp2's Mg bonded to 10 C", "eV": {"r²SCAN": -1.44, "RPBE": -1.55, "PBEsol": -1.46}, "initial-state_part_in_r²SCAN_eV": 1.14, "final-state_part_in_r²SCAN_eV": -2.58}], "in_r²SCAN": {"bader_charge_without_and_with_the_hole_e": [1.59, 1.36], "species'_gain_of_bader_electrons_with_the_hole": 1.11, "correction_for_the_hole's_images_already_included_eV": -0.02}}, {"line": "C 1s", "atom": "C2", "which_is": "C in MgCp2, bonded to H and 2 C, and to Ni of the surface", "atoms_like_it_with_itself": 2, "bond_lengths_ang": {"H": [1.08], "C": [1.39, 1.44], "surface Ni": [2.34]}, "height_over_the_clean_face's_outermost_heavy_atom_ang": 2.6, "binding_energy_eV": {"r²SCAN": 284.23, "RPBE": 284.2, "PBEsol": 284.3}, "shifts": [{"from": "free MgCp2's C bonded to H, 2 C and Mg", "eV": {"r²SCAN": -1.03, "RPBE": -1.15, "PBEsol": -1.05}, "initial-state_part_in_r²SCAN_eV": 1.61, "final-state_part_in_r²SCAN_eV": -2.64}], "in_r²SCAN": {"bader_charge_without_and_with_the_hole_e": [-0.07, -1.24], "species'_gain_of_bader_electrons_with_the_hole": 0.75, "range_of_the_like_atoms'_initial-state_shifts_from_this_one_eV": [0.0, 0.19], "correction_for_the_hole's_images_already_included_eV": -0.01}}, {"line": "C 1s", "atom": "C3", "which_is": "C in MgCp2, bonded to H and 2 C, and to Si of the surface", "atoms_like_it_with_itself": 1, "bond_lengths_ang": {"H": [1.09], "C": [1.46, 1.49], "surface Si": [2.0]}, "height_over_the_clean_face's_outermost_heavy_atom_ang": 2.0, "binding_energy_eV": {"r²SCAN": 284.37, "RPBE": 284.37, "PBEsol": 284.45}, "shifts": [{"from": "free MgCp2's C bonded to H, 2 C and Mg", "eV": {"r²SCAN": -0.88, "RPBE": -0.99, "PBEsol": -0.9}, "initial-state_part_in_r²SCAN_eV": 1.48, "final-state_part_in_r²SCAN_eV": -2.36}], "in_r²SCAN": {"bader_charge_without_and_with_the_hole_e": [-0.58, -1.4], "species'_gain_of_bader_electrons_with_the_hole": 0.62, "correction_for_the_hole's_images_already_included_eV": -0.01}}, {"line": "C 1s", "atom": "C4", "which_is": "C in MgCp2, bonded to H, 2 C and Mg", "atoms_like_it_with_itself": 5, "bond_lengths_ang": {"H": [1.08], "C": [1.42, 1.42], "Mg": [2.36]}, "height_over_the_clean_face's_outermost_heavy_atom_ang": 4.6, "doubt": "The hole draws much of an electron from the slab, although it lies over 4 Å above the surface. That state may be weak in a spectrum, whose main line would then lie higher.", "binding_energy_eV": {"r²SCAN": 284.36, "RPBE": 284.35, "PBEsol": 284.42}, "shifts": [{"from": "free MgCp2's C bonded to H, 2 C and Mg", "eV": {"r²SCAN": -0.89, "RPBE": -1.0, "PBEsol": -0.93}, "initial-state_part_in_r²SCAN_eV": 0.7, "final-state_part_in_r²SCAN_eV": -1.59}], "in_r²SCAN": {"bader_charge_without_and_with_the_hole_e": [-0.25, -1.3], "species'_gain_of_bader_electrons_with_the_hole": 0.5, "range_of_the_like_atoms'_initial-state_shifts_from_this_one_eV": [-0.11, 0.0], "correction_for_the_hole's_images_already_included_eV": -0.17}}, {"line": "C 1s", "atom": "C5", "which_is": "C in MgCp2, bonded to H and 2 C", "atoms_like_it_with_itself": 2, "bond_lengths_ang": {"H": [1.08], "C": [1.37, 1.44]}, "height_over_the_clean_face's_outermost_heavy_atom_ang": 3.2, "binding_energy_eV": {"r²SCAN": 284.4, "RPBE": 284.34, "PBEsol": 284.42}, "shifts": [{"from": "free MgCp2's C bonded to H, 2 C and Mg", "eV": {"r²SCAN": -0.85, "RPBE": -1.02, "PBEsol": -0.93}, "initial-state_part_in_r²SCAN_eV": 1.57, "final-state_part_in_r²SCAN_eV": -2.42}], "in_r²SCAN": {"bader_charge_without_and_with_the_hole_e": [-0.16, -1.29], "species'_gain_of_bader_electrons_with_the_hole": 0.71, "range_of_the_like_atoms'_initial-state_shifts_from_this_one_eV": [0.0, 0.11], "correction_for_the_hole's_images_already_included_eV": -0.02}}, {"line": "Ni 2p3/2", "atom": "Ni6", "which_is": "surface Ni bonded to 4 Si, and to 2 C of the species", "atoms_like_it_with_itself": 1, "bond_lengths_ang": {"Si": [2.24, 2.29, 2.34, 2.34], "species C": [2.2, 2.34]}, "height_over_the_clean_face's_outermost_heavy_atom_ang": 0.2, "binding_energy_eV": {"r²SCAN": 853.05, "RPBE": 853.01, "PBEsol": 853.01}, "shifts": [{"from": "the substrate's own line", "eV": {"r²SCAN": -0.69, "RPBE": -0.67, "PBEsol": -0.66}, "initial-state_part_in_r²SCAN_eV": -0.71, "final-state_part_in_r²SCAN_eV": 0.02}], "in_r²SCAN": {"bader_charge_without_and_with_the_hole_e": [-0.37, -0.01], "correction_for_the_hole's_images_already_included_eV": 0.0}}, {"line": "Si 2p3/2", "atom": "Si7", "which_is": "surface Si bonded to 4 Ni and Si, and to C of the species", "atoms_like_it_with_itself": 1, "bond_lengths_ang": {"Ni": [2.29, 2.4, 2.42, 2.43], "Si": [2.52], "species C": [2.0]}, "height_over_the_clean_face's_outermost_heavy_atom_ang": 0.1, "binding_energy_eV": {"r²SCAN": 99.59, "RPBE": 99.68, "PBEsol": 99.79}, "shifts": [{"from": "the substrate's own line", "eV": {"r²SCAN": 0.03, "RPBE": 0.0, "PBEsol": 0.03}, "initial-state_part_in_r²SCAN_eV": 0.08, "final-state_part_in_r²SCAN_eV": -0.05}], "in_r²SCAN": {"bader_charge_without_and_with_the_hole_e": [0.81, -0.04], "correction_for_the_hole's_images_already_included_eV": 0.0}}, {"line": "Ni 2p3/2", "atom": "Ni8", "which_is": "surface Ni bonded to 5 Si, and to Mg of the species", "atoms_like_it_with_itself": 1, "bond_lengths_ang": {"Si": [2.27, 2.31, 2.32, 2.43, 2.64], "species Mg": [2.65]}, "height_over_the_clean_face's_outermost_heavy_atom_ang": -0.1, "binding_energy_eV": {"r²SCAN": 853.17, "RPBE": 853.13, "PBEsol": 853.12}, "shifts": [{"from": "the substrate's own line", "eV": {"r²SCAN": -0.57, "RPBE": -0.55, "PBEsol": -0.54}, "initial-state_part_in_r²SCAN_eV": -0.59, "final-state_part_in_r²SCAN_eV": 0.02}], "in_r²SCAN": {"bader_charge_without_and_with_the_hole_e": [-0.58, -0.2], "correction_for_the_hole's_images_already_included_eV": 0.0}}, {"line": "Ni 2p3/2", "atom": "Ni9", "which_is": "surface Ni bonded to 4 Si, and to Mg of the species", "atoms_like_it_with_itself": 1, "bond_lengths_ang": {"Si": [2.21, 2.21, 2.25, 2.35], "species Mg": [2.85]}, "height_over_the_clean_face's_outermost_heavy_atom_ang": 0.0, "binding_energy_eV": {"r²SCAN": 853.05, "RPBE": 853.01, "PBEsol": 853.0}, "shifts": [{"from": "the substrate's own line", "eV": {"r²SCAN": -0.69, "RPBE": -0.67, "PBEsol": -0.66}, "initial-state_part_in_r²SCAN_eV": -0.79, "final-state_part_in_r²SCAN_eV": 0.1}], "in_r²SCAN": {"bader_charge_without_and_with_the_hole_e": [-0.66, -0.22], "correction_for_the_hole's_images_already_included_eV": 0.0}}], "agreement_of_the_functionals": {"shifts_whose_sign_they_agree_on": 8, "shifts_whose_sign_they_disagree_on": 0, "other_shifts_within_0.1_eV_of_zero_in_one_or_more": 1, "their_mean_span": "0.08 eV, or 10% of the shifts' mean size"}, "clean_face's_top_atoms'_binding_energies_in_r²SCAN_eV": ["Si bonded to 4 Ni and Si, 0.0 Å deep: 98.99", "Ni bonded to 4 Si, 0.0 Å deep: 852.90", "Si bonded to 5 Ni, 0.0 Å deep: 99.49", "Ni bonded to 5 Si, 0.1 Å deep: 852.82", "Ni bonded to 6 Si, 1.4 Å deep: 853.49", "Si bonded to 6 Ni and Si, 1.7 Å deep: 99.35", "Ni bonded to 6 Si, 2.0 Å deep: 853.55"], "structure": {"about": "In Å, with z along the outward normal. The atoms with lines are numbered, and the rest of the species and the slab's nearest atoms follow.", "cell_ang": [[10.179, 0.0, 0.0], [0.0, 11.095, 0.0], [0.0, 0.0, 22.0]], "atoms": ["Mg1 0.00 0.00 0.00", "C2 -3.67 -0.94 0.27", "C3 -2.41 -2.82 -0.31", "C4 0.53 -0.16 2.30", "C5 -2.39 -0.86 0.92", "Ni6 -3.67 -0.70 -2.06", "Si7 -2.06 -2.31 -2.21", "Ni8 -1.08 -0.10 -2.42", "Ni9 1.38 -0.84 -2.35", "C -1.67 -1.99 0.63", "C -3.74 -2.15 -0.41", "H -2.10 -0.06 1.59", "H -0.69 -2.26 1.02", "H -2.36 -3.91 -0.24", "H -4.65 -2.65 -0.73", "H -4.50 -0.27 0.46", "C 1.65 -0.64 1.58", "C 2.19 0.45 0.85", "C 1.40 1.59 1.09", "C 0.36 1.21 1.98", "H 2.05 -1.64 1.62", "H 3.05 0.40 0.19", "H 1.55 2.57 0.67", "H -0.39 1.88 2.39", "H -0.09 -0.73 2.97", "Si 2.40 0.16 -4.03", "Si 3.10 -2.23 -2.37", "Si -2.76 0.13 -3.94", "Si -0.13 -1.76 -3.73", "Si 0.68 1.40 -2.42", "Si -5.05 -1.66 -3.68", "Si -4.45 1.49 -2.33", "Ni -3.55 -3.39 -3.74", "Ni -1.04 -3.94 -3.68", "Ni -1.01 1.59 -4.28", "Ni -6.19 -0.06 -2.44", "Si -1.85 2.42 -2.30", "Ni 1.50 -3.35 -3.69", "Si 5.64 -5.02 -2.34", "Ni -1.13 -0.64 -5.51", "Ni 1.45 -1.30 -5.54", "Si 3.24 2.44 -2.36", "Si -1.96 -2.83 -5.51", "Ni 1.42 3.88 -2.41", "Ni -1.15 4.64 -2.31", "Ni 4.06 -3.91 -3.68", "Ni -3.63 -1.30 -5.56"]}, "run_times": ["the ground state of a slab in VASP, in PBEsol and then RPBE and then r²SCAN (101 atoms): 1,568 s on 16 vCPUs (AMD EPYC).", "a core hole of a slab in VASP, in PBEsol and then RPBE and then r²SCAN, 9 runs (101 atoms): 1,425 to 2,271 s each on 16 vCPUs (AMD EPYC, Intel Xeon)."]}